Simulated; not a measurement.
{"formula": "K2CeAcO4", "space_group": "P2/m", "property": "effective masses", "method": {"name": "r²SCAN+U without spin–orbit coupling or phonons, as the bare bands' conductivity masses, averaged over each edge's carriers at 300 K", "program": "The DFT code and BoltzTraP2 26.3.1"}, "notes": ["A carrier's mass is the harmonic mean over directions.", "The distance to the next band is the least at one k-point, among the states within 0.1 eV of the edge.", "Spin–orbit coupling on its heavy atoms can change the masses markedly.", "The moments are held in their order, which a real crystal may have lost at 300 K. Another order, even of nearly the same energy, can halve or double a heavy mass.", "Values are capped at 50 mₑ. A heavier mass is only rough, and the interpolation's noise can make it far too light.", "These masses can depend strongly on the U, and with the same U two codes differed by a quarter in one of our tests. Real carriers in such a crystal may hop as small polarons, which are left out.", "The remaining notes are on the crystal's structure and ground state.", "In our tests on UO₂, CeO₂ and CeF₃, the gap in r²SCAN+U was about 1 to 3 eV too narrow (against the measured gaps in Chen and Kaltsoyannis, J. Phys. Chem. C 126, 11426, 2022; Lukens et al., Chemical Science, 2023; and Itoh et al., Journal of Luminescence, 2009).", "r²SCAN+U can choose the wrong magnetic order, or give one to a crystal that really has none."], "caution": "Some of these results are doubtful; see the notes after them.", "structure": {"cell": {"a": 6.513, "b": 3.756, "c": 6.608, "beta": 109.24}, "sites": [["K", "1a", 0, 0, 0], ["K", "1e", 0.5, 0.5, 0], ["Ce", "1f", 0, 0.5, 0.5], ["Ac", "1g", 0.5, 0, 0.5], ["O", "2m", 0.2228, 0, 0.6937], ["O", "2n", 0.2572, 0.5, 0.3041]], "relaxed_in": "r²SCAN+U (U = 1 eV on Ce)", "starting_structure": "a calculated one from the Alexandria database"}, "values": {"electron_mass_mₑ": 0.65, "electron_masses_by_direction_mₑ": {"at 6° from [101]": 0.55, "along b": 0.67, "at 7° from [10−1]": 0.78}, "electron_density_of_states_mass_mₑ": 0.65, "effective_density_of_conduction_states_at_300_K_per_cm3": 1.3e+19, "distance_to_the_next_conduction_band_of_its_spin_eV": 0.03, "hole_mass_mₑ": "over 50", "hole_masses_by_direction_mₑ": {"at 3° from c": "over 50", "along b": "over 50", "at 3° from the normal to the bc plane": "over 50"}, "hole_density_of_states_mass_mₑ": 30, "effective_density_of_valence_states_at_300_K_per_cm3": 4.2e+21, "distance_to_the_next_valence_band_of_its_spin_eV": 2.51}, "ground_state": {"method": "r²SCAN+U", "program": "dft", "energy_above_hull_meV_per_atom": 10, "magnetic_order": "antiferromagnetic", "kind_of_order_is_decided_in_this_method": false}, "notes_on_the_results": {"notes": ["Holes: 450 mₑ at 3° from c, 550 along b and 3600 at 3° from the normal to the bc plane, with a harmonic mean of 690. Their density-of-states mass, with all bands and valleys, is 30.5 mₑ. At the edge's own wavevector, the next band of its spin lies 2.69 eV lower. Among the states within 0.1 eV of the edge, that vertical distance falls to about 2.51 eV.", "The gap of these bands, 1.39 eV, is well under HSE06's, 2.78, so their edges may be other states than the real ones, or have other shapes.", "The conduction band may be cerium's 4f, which r²SCAN misplaces.", "The magnetic cell is twice as large as the crystal's primitive cell. That folds the bands, so the next band can be the same one, brought from another wavevector.", "The remaining notes are on the crystal's structure and ground state.", "The magnetic order is undecided, since the lowest states are too close to rank with confidence.", "The gap depends on the order: in r²SCAN+U and on the same k-points, another state, with a net moment of 1.0 μB per formula unit, has a gap that is 0.08 eV narrower."], "on_the_method": {"known_error": "We have no test on magnets or on bands as narrow as its holes', whose masses depend strongly on the functional and the U, and whose real carriers often hop as small polarons."}}, "run_times": {"this_property": ["r²SCAN+U single point with band energies, 5 runs (16 atoms, 120 k-points, spin-polarised): from 45 s (bands at 55 k-points) to 2.8 min (bands at 263 k-points) on 16 vCPUs (Intel Xeon), summing to 9.4 min.", "BoltzTraP2, band interpolation and Boltzmann transport (16 atoms, 8 bands, 470 irreducible k-points): 5 s on 4 vCPUs (Intel Xeon).", "Together these used 2.5 vCPU-hours."]}}